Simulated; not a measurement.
{"formula": "BaAl4Se7", "space_group": "Pc", "property": "orbital make-up of the electronic states", "method": {"name": "r²SCAN+rVV10, with Löwdin's projections of the states", "program": "our DFT code", "known_error": "In our tests on 61 crystals, our DFT code and VASP agreed within 0.05 eV on a centre and 1 point on a share nine times in ten, but another choice of orbitals often changes a share by 10 to 60% of itself, and typically moves a centre by 0.1 eV, or by 0.3 for an early metal's d and 0.7 for a metal's p."}, "notes": ["Our DFT code projects the states on free atoms' orbitals, made orthogonal by Löwdin's method, and our own script averages over energy, so counts and shares are approximate.", "A shell's centre is the mean energy of the middle 80% of its filled states, over all its element's atoms, and its marks are the means around their 10% and 90% points. Its count includes its share of the bonds, so a formally empty shell has one too.", "Energies are from the valence-band top, and states are counted down to −17 eV. A shell may have gaps between its marks, so its centre is a mean and needn't be a level. Weight in a distant band can pull a mark far out, and the centre too.", "The shares of the highest filled and the lowest empty state are means over any states that are degenerate with them. Those within 0.3 eV can differ, since a flatter band nearby can outweigh that state.", "The rest of the states lies in shells that aren't named, such as most elements' outer s, or in no orbital, as between the atoms. Most metals' empty p shells aren't projected on, so their neighbours' counts and shares take in part of that weight.", "The empty d shell of Ba is projected on for the shares, and not for the counts.", "The d shell of Ba is wide enough to take in part of the neighbours' states, so its weight in the filled states can be too high.", "These states are calculated without spin–orbit coupling, which would split Ba 5p and Se 4p.", "The remaining notes are on the crystal's structure and ground state.", "The gap in r²SCAN+rVV10 is typically 20 to 30% too narrow, by our tests."], "values": {"filled_shells": {"Ba 5p": {"electrons_per_atom": 6.0, "centre_eV": -12.84, "lower_mark_eV": -13.1, "upper_mark_eV": -12.2}, "Al 3p": {"electrons_per_atom": 1.7, "centre_eV": null, "lower_mark_eV": null, "upper_mark_eV": -1.5}, "Se 4p": {"electrons_per_atom": 4.7, "centre_eV": -2.02, "lower_mark_eV": -4.7, "upper_mark_eV": -0.4}}, "shares_within_0.3_eV_of_the_valence_band_top_percent": {"Se 4p": 91, "Ba 5d": 4, "Al 3p": 2, "the rest": 3}, "shares_within_0.3_eV_of_the_conduction_band_bottom_percent": {"Al 3p": 35, "Ba 5d": 22, "Se 4p": 9, "the rest": 34}, "shares_of_the_highest_filled_state_percent": {"Se 4p": 95, "Ba 5d": 2, "Al 3p": 1, "the rest": 2}, "shares_of_the_lowest_empty_state_percent": {"Al 3p": 39, "Ba 5d": 18, "Se 4p": 6, "the rest": 36}}, "structure": {"cell": {"a": 7.652, "b": 6.523, "c": 14.704, "beta": 121.17}, "sites": [["Ba", "2a", 0, 0.1444, 0], ["Al", "2a", 0.0739, 0.3452, 0.3184], ["Al", "2a", 0.3296, 0.1345, 0.8209], ["Al", "2a", 0.559, 0.338, 0.3051], ["Al", "2a", 0.5652, 0.4882, 0.0445], ["Se", "2a", 0.0025, -0.0003, 0.2673], ["Se", "2a", 0.2393, 0.394, 0.5025], ["Se", "2a", 0.2402, 0.4791, 0.739], ["Se", "2a", 0.4703, 0.0125, 0.2253], ["Se", "2a", 0.5596, 0.1358, 0.0061], ["Se", "2a", 0.7481, 0.4745, 0.7401], ["Se", "2a", 0.7788, 0.3522, 0.4913]], "relaxed_in": "r²SCAN+rVV10", "starting_structure": "a measured one from the Crystallography Open Database"}, "ground_state": {"method": "r²SCAN+rVV10", "program": "our DFT code", "energy_above_hull_meV_per_atom": 14, "magnetic_order": "none"}, "notes_on_the_results": {"notes": ["Part of Al 3p lies far down, among the s bands, which pull its lower mark down to −12.7 eV, and can pull its centre too, which comes out at −5.53 eV, so neither is given as a value.", "The highest energy at which Ba 5p holds most of the states is −12.78 eV, with no empty range between that and the next filled states."]}, "run_times": {"this_property": ["Our DFT code, r²SCAN+rVV10 single point with density of states, 2 runs (24 atoms, 48 k-points, 360-point k-mesh for the density of states): 2.4 to 2.5 min each on 16 vCPUs (AMD EPYC).", "Of these, the runs added for the analysis of the shells (methods run: r²SCAN+rVV10) used 39 vCPU-minutes.", "Of these, the runs added for the analysis of the band edges (methods run: r²SCAN+rVV10) used 38 vCPU-minutes.", "A calculation may also rest on runs that weren't added for it."]}}